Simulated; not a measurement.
{"formula": "AgTaTeO6", "space_group": "P-31c", "property": "dielectric response", "method": {"name": "r²SCAN perturbation theory, at 0 K", "program": "dft", "known_error": "In our tests against measurements, in r²SCAN, electronic permittivities under 5, in transition metals' compounds, were typically 10% off (4 crystals), and static ones under 20 were 4% off (85, mostly measured at room temperature)."}, "notes": ["In our tests on crystals that have gaps under 1.5 eV and no Pb or Bi, the electronic permittivity was up to 40% off.", "The indices and the reflectance, at normal incidence, hold well below the gap and above the vibrations, and the polarisability is by Clausius and Mossotti's relation. A single permittivity is a mean over directions, and the single index and the reflectance follow from the mean electronic permittivity. The principal indices are listed lowest first, and the birefringence is their spread.", "Tensors have x along a and y in the plane of a and b, and a Born tensor is that of the atom at its site's listed position, with a row for each direction of the field.", "The listed frequencies are harmonic, at Γ and transverse, with each degenerate set given once. Stability away from Γ wasn't calculated.", "The values leave out spin–orbit coupling.", "The remaining notes are on the crystal's structure and ground state.", "r²SCAN puts Cu's and Ag's filled d levels too high, so such a compound's gap is typically 0.8 to 1.5 eV too narrow, and can close."], "caution": "Some of these results are doubtful; see the notes after them.", "structure": {"cell": {"a": 5.292, "c": 10.195}, "sites": [["Ag", "2b", 0, 0, 0], ["Ta", "2c", "1/3", "2/3", 0.25], ["Te", "2d", "2/3", "1/3", 0.25], ["O", "12i", 0.0089, 0.3876, 0.6446]], "relaxed_in": "r²SCAN", "starting_structure": "a calculated one from the Alexandria database"}, "values": {"static_permittivity": 13.5, "electronic_permittivity": 4.37, "ionic_permittivity": 9.16, "refractive_index": 2.09, "principal_refractive_indices": [1.876, 2.189, 2.189], "birefringence": 0.313, "reflectance_below_the_gap": 0.124, "electronic_polarisability_Å3_per_formula_unit": 15.6, "static_permittivity_tensor": [[14.8, 0, 0], [0, 14.8, 0], [0, 0, 11.0]], "electronic_permittivity_tensor": [[4.79, 0, 0], [0, 4.79, 0], [0, 0, 3.52]], "born_charges_e": [{"site": "Ag", "mean": 1.46, "tensor": [[1.41, 0.06, 0], [-0.06, 1.41, 0], [0, 0, 1.56]]}, {"site": "Ta", "mean": 5.83, "tensor": [[6.92, 0, 0], [0, 6.92, 0], [0, 0, 3.65]]}, {"site": "Te", "mean": 4.95, "tensor": [[6.0, 0, 0], [0, 6.0, 0], [0, 0, 2.85]]}, {"site": "O", "mean": -2.04, "tensor": [[-3.15, -0.72, 0.49], [-0.64, -1.63, -0.15], [0.4, -0.23, -1.34]]}], "infrared_active_frequencies_cm-1": [58, 67, 78, 86, 184, 240, 256, 326, 457, 531, 552, 553, 578, 658], "permittivity_that_each_adds": [1.84, 0.01, 1.12, 0.29, 0.0, 0.0, 1.64, 1.42, 1.93, 0.29, 0.23, 0.19, 0.16, 0.03], "other_optical_frequencies_cm-1": [28, 58, 79, 94, 200, 253, 258, 278, 291, 333, 461, 518, 553, 558, 642, 645, 651, 653, 729, 732], "highest_polar_longitudinal_frequency_cm-1": 696}, "ground_state": {"method": "r²SCAN", "program": "dft", "energy_above_hull_meV_per_atom": 36, "magnetic_order": "none"}, "notes_on_the_results": {"notes": ["The k-mesh may be coarse for the vibrations. It wasn't refined further, since a small error in their forces would change the static permittivity by under 4%.", "The least direct gap is only 1.22 eV in r²SCAN, whose gaps are usually too narrow, so the electronic permittivity and the figures that grow with it may be too large. In our tests r²SCAN's ε∞ was 7% above measurement in GaAs, but 29% in Cu₂O, whose band edge has d states.", "Of the 9.16 that the ions add to the mean permittivity, 1.93 comes from the vibration at 457 cm⁻¹ (kinetic energy 93% O), 1.84 from that at 58 cm⁻¹ (47% Te, 28% Ta, 13% O and 11% Ag) and 1.64 from that at 256 cm⁻¹ (48% Ta, 32% O and 20% Te). The polar vibrations' mean frequency, weighted by what each adds and taken over inverse squares, is 105 cm⁻¹.", "The lowest optical vibration's kinetic energy is 44% Ta, 31% Te and 24% O, and the highest one's 100% O.", "The structure's symmetry forbids piezoelectricity."]}, "run_times": {"this_property": ["r²SCAN DFPT Γ-point phonons, permittivity and Born charges with their ground state (18 atoms, 108 k-points, further k-points of its own for the field's response): 1.8 min on 16 vCPUs (Intel Xeon)."]}}